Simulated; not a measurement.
{"formula": "RbSrZnBr5", "space_group": "C2/c", "property": "band gap", "method": {"name": "HSE06, without phonons or spin–orbit coupling, but for the values that name the coupling", "program": "dft"}, "notes": ["The change that spin–orbit coupling makes to the gap is from HSE06 made self-consistent with it."], "values": {"band_gap_eV": 5.08, "gap_type": "direct", "valence_top_at": "Γ", "conduction_bottom_at": "Γ", "least_direct_gap_eV": 5.08, "band_gap_with_spin_orbit_eV": 4.95, "least_direct_gap_with_spin_orbit_eV": 4.95}, "structure": {"cell": {"a": 9.535, "b": 12.847, "c": 10.301, "beta": 113.27}, "sites": [["Rb", "4e", 0, 0.3589, 0.25], ["Sr", "4a", 0, 0, 0], ["Zn", "4e", 0, 0.6848, 0.25], ["Br", "4e", 0, 0.1038, 0.25], ["Br", "8f", 0.1275, 0.2121, 0.6344], ["Br", "8f", 0.1712, 0.4235, 0.9406]], "relaxed_in": "r²SCAN+rVV10", "starting_structure": "a calculated one from the Alexandria database"}, "ground_state": {"method": "r²SCAN+rVV10", "program": "dft", "energy_above_hull_meV_per_atom": 53, "band_gap_eV": 4.37, "magnetic_order": "none"}, "notes_on_the_results": {"on_the_method": {"known_error": "In our tests on ten ionic halides to which it gave 4 to 6 eV, HSE06 was 1.1 to 2.6 eV narrower than the measured band gap."}}, "run_times": {"this_property": ["HSE06 single point with band energies, 2 runs (16 atoms): 21 s (12 k-points, bands at 4 k-points) and 30 s (9 k-points, bands at 5 k-points) on 16 vCPUs (Intel Xeon).", "r²SCAN+SOC single point with band energies (16 atoms, 16 k-points, with a search for the band edges over many further k-points): 22 s on 16 vCPUs (Intel Xeon).", "HSE06+SOC single point (16 atoms, 9 k-points): 79 s on 16 vCPUs (Intel Xeon).", "r²SCAN single point (16 atoms, 3×3×3 k-mesh): 13 s on 4 vCPUs (Intel Xeon).", "r²SCAN single point (16 atoms, 84 k-points): 11 s on 16 vCPUs (Intel Xeon).", "r²SCAN single point with band energies (16 atoms, 3×3×3 k-mesh, bands at 54 k-points): 26 s on 16 vCPUs (Intel Xeon).", "r²SCAN single point with band energies (16 atoms, 3×3×3 k-mesh, bands at 5 k-points): 21 s on 4 vCPUs (Intel Xeon).", "Together these used 53 vCPU-minutes."]}}